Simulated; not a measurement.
{"formula": "CaAcAgTe3", "space_group": "P2_1/m", "property": "point defect", "of": {"defect": "Mg on Ac's site"}, "method": {"name": "HSE06 supercell at one k-point, with the atoms held where r²SCAN+rVV10 left them after a search in PBEsol, and corrected for its size", "program": "VASP 6.6.1, with our DFT code for the band gap and the permittivities, and pydefect 0.10.1 for the correction", "known_error": "Only two deep acceptors' levels were checked, which were 0.06 and 0.13 eV deeper than measured."}, "notes": ["Charges from +1 to −1 were calculated, in a supercell of 48 atoms whose images lie 11.8 Å apart. There, at one mean-value k-point, away from Γ, VASP relaxed eight defect structures with PBEsol, and then, with r²SCAN+rVV10, the best at each charge that the defect held. A relaxation stops, often at its first step in the second functional, once it is predicted to gain under 4 meV more in the first or 8 meV in the second, and that gain is counted. One that runs out of steps may have up to 50 meV left. The size correction (after Kumagai and Oba) uses a static permittivity of 12.0 to 15.8 by axis.", "Only the nearest neighbours are listed, so longer bonds may be left out.", "The remaining notes are on the crystal's structure and ground state.", "r²SCAN+rVV10 puts Cu's and Ag's filled d levels too high, so such a compound's gap is typically 0.6 to 1.1 eV too narrow, and can close.", "With spin–orbit coupling a gap in r²SCAN+rVV10 is usually too narrow, so it needn't be nearer the real one than the gap without."], "caution": "Some of these results are doubtful; see the notes after them.", "structure": {"cell": {"a": 9.079, "b": 4.47, "c": 9.881, "beta": 103.24}, "sites": [["Ag", "2e", 0.0786, 0.25, 0.0779], ["Ca", "2e", 0.6677, 0.25, 0.6609], ["Ac", "2e", 0.1873, 0.25, 0.7414], ["Te", "2e", 0.093, 0.25, 0.3696], ["Te", "2e", 0.5739, 0.25, 0.3353], ["Te", "2e", 0.7505, 0.25, 0.9899]], "relaxed_in": "r²SCAN+rVV10", "starting_structure": "a calculated one from the Alexandria database"}, "values": {"host_band_gap_eV": 1.48, "stable_charges": [0, -1], "transition_levels": [{"charges": "0/-1", "above_valence_band_eV": null, "below_conduction_band_eV": null}]}, "ground_state": {"method": "r²SCAN+rVV10", "program": "our DFT code", "energy_above_hull_meV_per_atom": 21, "magnetic_order": "none"}, "notes_on_the_results": {"notes": ["VASP then ran HSE06 on two of the defect's structures and on the perfect cell, with the atoms held. Those are the states that were stable in r²SCAN or might become so, and the hybrid hasn't tested any other charge. The valence-band top is the perfect cell's highest level, moved by r²SCAN's step from its k-point to the true top, and the gap of 1.5 eV is HSE06's by our DFT code. These values leave out spin–orbit coupling, which narrows the ground state's gap by 0.21 eV.", "A carrier is widely spread in the hybrid. In so small a cell its exchange with itself and the size correction then make its level too deep, so that isn't settled. In our tests such acceptors came out 0.15 to 0.35 eV deeper than measured.", "As the Fermi level rises through the gap, the defect's charge goes from 0 to −1. (0/−1) isn't settled, and came out 0.15 eV above the valence-band top and 1.32 eV below the conduction-band bottom. No positive state was found to be stable in the gap.", "Counting from the valence-band top, the study from r²SCAN+rVV10's energies, in the same gap, has (0/−1) shallow, about 0.037 eV from the valence-band top by a hydrogen-like model.", "At a charge of −1, it has 5 Te at 2.85 to 3.26 Å, where Ac had 7 Te at 3.32 to 3.58 Å and 3 Ag at 3.68 to 4.00 Å (of which 3 Ag are now 4.48 to 4.58 Å away and 2 Te are now 4.17 Å away), and lies 0.9 Å off the site. At a charge of 0, with one unpaired electron, it has 5 Te at 2.85 to 3.26 Å, where Ac had 7 Te at 3.32 to 3.58 Å and 3 Ag at 3.68 to 4.00 Å (of which 3 Ag are now 4.54 to 4.62 Å away and 2 Te are now 4.18 to 4.25 Å away), and lies 0.9 Å off the site.", "At a charge of 0 a carrier has a wide orbital, which in so small a cell gains up to 0.08 eV too much by exchange with itself, so it may be bound that much less."]}, "run_times": {"this_property": ["Our DFT code, r²SCAN single point, 2 runs (12 atoms): 26 s (30 k-points) and 66 s (100 k-points) on 4 vCPUs (Intel Xeon).", "Our DFT code, r²SCAN single point with band energies (12 atoms, 30 k-points, bands at 68 k-points): 12 s on 16 vCPUs (AMD EPYC).", "Our DFT code, r²SCAN single point with band energies, 3 runs (12 atoms): from 30 s (30 k-points, bands at 20 k-points) to 34 s (48 k-points, bands at 4 k-points) on 4 vCPUs (Intel Xeon), summing to 98 s.", "Our DFT code, HSE06 single point with band energies (12 atoms, 30 k-points, bands at 3 k-points): 2.8 min on 32 vCPUs (Intel Xeon).", "Our DFT code, r²SCAN DFPT Γ-point phonons, permittivity and Born charges with their ground state (12 atoms, 72 k-points, 192-point k-mesh for the field's response in a reduced basis): 14 min on 16 vCPUs (AMD EPYC).", "pydefect, finite-size charge corrections, 8 runs: 2 to 4 s each on 4 vCPUs (Intel Xeon), summing to 19 s.", "Its runs, timed or not, include those on the perfect crystal, and the semilocal search for the defect's structures."]}}